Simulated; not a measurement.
{"formula": "CeOs4B4", "space_group": "P4_2/n", "property": "surface energy and work function", "of": {"face": "(1 1 0)", "termination": "half a plane of Ce, with B at 0.63 Å beneath it as cut"}, "method": {"name": "r²SCAN on a slab", "program": "dft", "known_error": "In our r²SCAN tests on four faces of Fe and Ni, work functions were 0.25 to 1.0 eV too low, and Fe's mean surface energy matched measurement; other magnets' are untested."}, "notes": ["The slab was started in the crystal's magnetic order, and no other was tried at the face.", "Its f electrons can settle in other orbitals than the crystal's, which isn't checked directly. In our tests that moved a metal's surface energy by about 0.1 J/m², and made an oxide's far too high.", "The surface stress is rough: in our test on one face of a metal, it went from 0.8 to 1.9 N/m with the mesh and the thickness.", "The moments are sizes, for each element's outermost atoms, however deep those lie. Each is within a sphere whose radius is about 0.4 of its atom's shortest bond, so a change in that bond at the face changes the value by that alone.", "The cut leaves half of one plane on each side, and a face that ends in a whole plane can have very different values.", "The cut breaks 18.7 Ce–B (2.91 to 3.06 Å), 18.7 Ce–Os (3.18 to 3.21 Å), 9.4 Os–B (2.15 Å), 4.7 B–B (1.78 Å) and 4.7 Os–Os (2.89 Å) bonds per nm², besides 9.4 Ce–B (3.46 Å) contacts, for the two new faces together.", "The slab is bare and stoichiometric. A learned potential (PET-OMat) chose its cut and starting positions, from which r²SCAN relaxed it. A reconstruction may have been missed, and no other thickness was tried.", "The values leave out spin–orbit coupling.", "The remaining notes are on the crystal's structure and ground state.", "r²SCAN leaves the 4f electron of trivalent Ce at the Fermi level, which can make an insulator a metal. A partly filled 4f shell has several states in r²SCAN, and a calculation can end in one that is up to 0.1 eV per atom above the lowest.", "In our tests on intermetallic compounds and pnictides of trivalent Ce, HSE06 closed so narrow a gap in about half, and widened it in most others. So the gap in r²SCAN can be too wide as well as too narrow, and the crystal may be a metal.", "r²SCAN can choose the wrong magnetic order, or give one to a crystal that really has none."], "caution": "Some of these results are doubtful; see the notes after them.", "structure": {"origin_choice": 2, "cell": {"a": 7.551, "c": 3.998}, "sites": [["Ce", "2a", 0.25, 0.25, 0.25], ["Os", "8g", 0.1056, 0.6418, 0.1397], ["B", "8g", 0.0313, 0.9131, 0.1392]], "relaxed_in": "r²SCAN", "starting_structure": "a calculated one from the Materials Project", "slab": {"atoms": 72, "thickness_A": 10.7, "surface_cell": {"a": 8.0, "b": 10.68, "gamma": 90.0}}}, "values": {"surface_energy_J_per_m2": 2.41, "work_function_eV": 3.17, "tensile_surface_stress_averaged_over_directions_N_per_m": 1.1, "outer_atoms_move_out_from_slab_middle_A": {"Ce": -0.22}, "moment_within_spheres_of_topmost_atoms_μB": {"Ce": 0.92}, "their_moment_within_spheres_in_the_crystal_μB": {"Ce": 0.48}}, "ground_state": {"method": "r²SCAN", "program": "dft", "energy_above_hull_meV_per_atom": 0, "magnetic_order": "antiferromagnetic"}, "notes_on_the_results": {"notes": ["Those differ slightly, which adds to the error of any difference between the runs, and can by itself fail a check.", "Another cut of this face gives 2.45 J/m², as the mean of its two sides.", "The remaining notes are on the crystal's structure and ground state.", "DFT often gives a metal weak moments that the real one lacks, so this one's may not be real."]}, "run_times": {"this_property": ["The learned potential PET-OMat, first guess at the structure, which DFT may not use (36 atoms): 11 s on 4 vCPUs (Intel Xeon).", "The learned potential PET-OMat, screening and relaxations of candidate slabs, 5 runs: from 14 s (at most 96 atoms) to 2.5 min (at most 143 atoms, 2 faces) on 16 vCPUs (AMD EPYC), summing to 7.8 min.", "r²SCAN relaxation in a fixed cell, with its SCF unconverged (72 atoms, 20 k-points, spin-polarised, cell with vacuum, 3 steps): 1.7 h on 16 vCPUs (AMD EPYC).", "r²SCAN relaxation in a fixed cell (72 atoms, 20 k-points, spin-polarised, cell with vacuum, 6 steps): 3.5 h on 32 vCPUs (Intel Xeon).", "r²SCAN relaxation in a fixed cell (72 atoms, 20 k-points, spin-polarised, cell with vacuum, 7 steps): 3.4 min on one H100 GPU.", "r²SCAN single point, with its SCF unconverged (72 atoms, 42 k-points, spin-polarised, cell with vacuum): 2.5 h on 16 vCPUs (AMD EPYC).", "r²SCAN single point, with its SCF unconverged (72 atoms, 42 k-points, spin-polarised, cell with vacuum): 32 min on 32 vCPUs (AMD EPYC).", "r²SCAN single point, 2 runs (spin-polarised): 5.2 min (36 atoms, 546 k-points) and 2.1 h (72 atoms, 42 k-points, cell with vacuum) on 32 vCPUs.", "r²SCAN single point (72 atoms, 42 k-points, spin-polarised, cell with vacuum): 46 min on one H100 GPU.", "r²SCAN relaxation in a fixed cell, 3 runs (spin-polarised, cell with vacuum): from 3.9 min (72 atoms, 25 k-points, 7 steps) to 22 min (72 atoms, 25 k-points, 8 steps) on 16 vCPUs (AMD EPYC), summing to 32 min.", "r²SCAN single point, 4 runs (spin-polarised): from 2.6 min (36 atoms, 441 k-points) to 10 min (72 atoms, 49 k-points, cell with vacuum) on 16 vCPUs (AMD EPYC), summing to 22 min.", "r²SCAN single point (36 atoms, 612 k-points, spin-polarised): 6.1 min on 32 vCPUs (AMD EPYC).", "Together these used 288 vCPU-hours and 49 min of an H100.", "These runs were for 5 cuts of its faces together."]}}